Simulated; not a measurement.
{"film": "amorphous Ga–Zn oxide (Ga:Zn = 5:1)", "defect": "an added O₂ molecule", "series": "O₂ molecules in amorphous Ga–Zn oxide (Ga:Zn = 5:1), from site to site", "method": "Plane-wave PAW DFT in our DFT code, at the one k-point (¼, ¼, ¼) and at the film's own fixed lattice. r²SCAN found the structures, with the middle of a smooth cutoff at 330 eV in the searches and then at 540 eV. HSE06, DD-PBE0 and HISS are single points at those structures, at 510 eV. DD-PBE0 has 1/ε∞ = 0.309 of exact exchange, by the film's calculated ε∞, and HISS is a double range-separated hybrid. An even number of electrons was relaxed without spin, and then tested for a lower magnetic state in r²SCAN, but not in the hybrids. \"HSE06, relaxed\" is no single point, but has each structure converged again in HSE06. At each charge DFT relaxed starting structures about the site. Where a first round of those gave a form of the wanted sort, with an even number of electrons, a learned potential proposed more. The lowest form of that sort was taken, which needn't be the lowest in the cell. Where hops were searched, it then settled, step by step, into any lower minimum that it reaches with its charge kept, either over less than 0.2 eV or, if that minimum is no hop away, by a way no higher than its lowest hop. The film wasn't annealed about it. The two added O stay bonded: as a molecule at 0, a superoxide at −1 and a peroxide at −2. Unlike other even forms, the molecule was relaxed with spin, as a triplet, and has to keep at least 1.4 of its spin of 2 on its own atoms. Two separate added O may lie lower, and so may the charge −4, as two oxide ions. The first starts lay within about 3.5 Å of the chosen O, and were followed wherever they relaxed to. No dispersion correction was added, which would lower a molecule's energy in the film. Its turning and rattling are treated as harmonic vibrations, which is crude in a wide void. A hop moves the defect by over 1.5 Å, or changes which anions are bonded to each other. It keeps its charge all the way, and in r²SCAN has a barrier back of at least 0.15 eV. Ways on which the charge leaves for a band weren't aimed at, and don't count. A hop may only cross the void that it's in, and leaving that can take several times as much, so the lowest doesn't show how mobile it is. It starts beside its cell's widest void, so the barriers to leaving that are probably higher than those between narrower places. Only the triplet's moves to other voids were aimed at, and at most sites only to those in which the molecule has at least 1.6 of its spin. That shuts out narrow voids, and any where it shares its spin with the film's O. A way counts if it keeps 1.4 at every minimum, though it may have less at a saddle. Splitting, or bonding to the film's O as a singlet, may be easier. A hop's barrier is r²SCAN's highest saddle over the start, with no zero-point energy or correction for images. Where it has several, those within 0.1 eV of that one were tested too, and some lower ones, as where its prefactor is large. Its rate adds the waiting time over any of them that lengthens the wait by a quarter or more in some method. An untested one may still be the slowest. A rate is along that one way, and counts no time in any minimum but the start. A hop's end may fall further. A single hop may be undone, so these aren't the activation energies of diffusion. Climbing-image nudged elastic bands (NEBs) ran towards the likeliest neighbouring minima. A saddle was sought at each hump, and any that converged was relaxed down both sides, until saddles, or NEBs with no hump, joined the two ends, or a few rounds had run. The lowest hops found are given, with each sort of end in turn. Rates are from harmonic transition-state theory with quantum modes and no thermal expansion, times Skodje and Truhlar's tunnelling factor for a parabolic barrier. A prefactor is one saddle's rate divided by exp(−barrier/kT), so it includes the zero-point energy, which the barrier leaves out. Every method's rate has r²SCAN's prefactor, in which any other mode within 15 cm⁻¹ of zero counts as 15. The modes are the whole cell's, at the lower cutoff. Structures and charges are r²SCAN's. A way that was still unjoined after a few rounds of NEBs was dropped, unless those put it under every joined hop, in which case more were run. In, Ga and Zn count as bonded to O, F or N within 2.65, 2.35 and 2.5 Å, and to Cl within 0.35 more. Two anions are bonded within 2.1 Å, or 2.3 with Cl. A metal's count of O leaves out an added O₂. Its bond to O is broken or made if it passes that length by 0.15 Å on both sides.", "film's_making": "The film is modelled by 8 cubic, periodic and stoichiometric cells of 174 atoms, with no surface and no hydrogen of their own. A learned potential cooled each from a melt, at 10 K/ps from 1,900 to 700 K, at no pressure. r²SCAN relaxed the cells to zero pressure, though a cube keeps a shear stress of about 1 GPa, and aged them: it put a vacancy (neutral, and +2) or a proton at each O, or a hydride beside each metal atom, relaxed, undid that and relaxed again, and kept any form that was over 0.04 eV lower with no O–O or metal–metal bond. A wider search can still find lower ones. A sputtered or ALD film isn't made so, and its structure may differ.", "known_errors": "At 14 sites of seven such defects in two compositions, r²SCAN's search was repeated with about twice the starts and paths. Two, of F and Cl in an O's place, found lower starts and hadn't ended. Of the others' 14 lowest barriers, eight stayed within 0.05 eV, and six fell, by 3 to 23%, so a lower hop is often missed. Converged again in cells four times as large, in r²SCAN at the lower cutoff, 13 barriers moved by 0.06 eV (root mean square; 4% of their mean), and one of them by about 20%. Another, which moves 26 atoms, didn't converge there. At the same structures, 94 r²SCAN barriers, none of them O₂'s, differed in VASP by 0.05 eV (root mean square; 4% of their mean), and the oxide ion's by 9%. Against the RPA at the same structures, 131 barriers of F, Cl, N₂ and the oxide ion differed by 8% in r²SCAN, 4% in HSE06, 5% in DD-PBE0 and 14% in HISS (root mean squares, over their mean of 1.3 eV). These defects' prefactors weren't tested, and nor was the harmonic approximation.", "lab_check": "We know of no measured barrier or rate that is surely this defect's, so these values are unchecked.", "cell": {"atoms": "Ga60 Zn12 O102", "side_Å": 12.77, "film's_density_g/cm³": 5.2}, "site": "cell 1, site 98, an O that was chosen beside its cell's widest void", "charges": [{"charge": "0", "start": {"it_is": "a triplet O₂ molecule", "bonds": ["O–O at 1.203 Å"], "its_anions": [{"atom": "O", "its_metals_(and_how_many_O_each_has)": "none", "Bader_charge_e": -0.09, "spin": 0.9}, {"atom": "O", "its_metals_(and_how_many_O_each_has)": "none", "Bader_charge_e": -0.01, "spin": 0.95}]}, "other_charges'_lowest_forms,_with_electrons_at_the_conduction_edge": {"−1": {"away_Å": 0.5, "over_this_start,_with_that_move_but_no_barrier_eV": {"r²SCAN": -0.68, "HSE06": -0.97, "DD-PBE0": -1.52, "HISS": -1.45, "HSE06, relaxed": -0.99}}, "−2": {"away_Å": 1.1, "over_this_start,_with_that_move_but_no_barrier_eV": {"r²SCAN": -1.39, "HSE06": -1.88, "DD-PBE0": -2.95, "HISS": -2.67, "HSE06, relaxed": -1.94}}}, "search": "12 relaxations at neighbouring places, 7 NEBs and 6 saddles, some of which may be the same", "hops": [{"hop": "O₂ moves to another place", "its_move_Å": 3.55, "saddles_on_the_way": 1, "film's_change": {"furthest_move": "O by 3.96 Å", "move_over_0.5_Å": "4 O, 1 Ga and 1 Zn", "bonds_broken": "1 Ga–O and 1 Zn–O", "bonds_made": "1 Ga–O and 1 Zn–O"}, "saddle": {"its_unstable_mode_moves_most": "O", "bonds": ["O–O at 1.220 Å"], "its_anions": [{"atom": "O", "its_metals_(and_how_many_O_each_has)": "none", "Bader_charge_e": -0.12, "spin": 0.85}, {"atom": "O", "its_metals_(and_how_many_O_each_has)": "none", "Bader_charge_e": -0.04, "spin": 0.93}], "atoms_within_3.5_Å_of_the_moving_O_xyz": "O 0.00 0.00 0.00; O 0.56 0.49 0.97; O -0.04 2.40 -0.60; Ga -1.59 1.90 0.24; O 1.41 -1.79 1.04; O -1.27 -1.88 1.22; O -2.64 0.34 0.22; O 2.38 0.14 -1.43; Ga 2.72 -0.72 0.29; Ga 1.65 2.01 -1.45; Ga 0.22 -1.78 2.51; O -1.36 2.21 2.02; O -0.41 -0.40 3.43; Ga -1.62 -3.08 -0.12", "imaginary_wavenumber_cm⁻¹": 105}, "end": {"it_is": "a triplet O₂ molecule", "bonds": ["O–O at 1.240 Å"], "its_anions": [{"atom": "O", "its_metals_(and_how_many_O_each_has)": "Zn at 2.25 Å (4 O)", "Bader_charge_e": -0.22, "spin": 0.73}, {"atom": "O", "its_metals_(and_how_many_O_each_has)": "none", "Bader_charge_e": -0.1, "spin": 0.84}]}, "end_over_the_start_eV": {"r²SCAN": 2.24, "HSE06": 2.47, "DD-PBE0": 2.52, "HISS": 2.64, "HSE06, relaxed": 2.43}, "barrier_eV": {"r²SCAN": 2.41, "HSE06": 2.52, "DD-PBE0": 2.54, "HISS": 2.63, "HSE06, relaxed": 2.51}, "barrier's_range_across_methods": {"eV": 0.22, "percent_of_their_mean": 9}, "zero-point_change_eV": 0.03, "rates": {"100 °C": {"prefactor_THz": 0.39, "log10_of_the_rate_per_second": {"r²SCAN": -21.0, "HSE06": -22.5, "DD-PBE0": -22.8, "HISS": -23.9, "HSE06, relaxed": -22.4}, "range_in_decades": 3.0}, "250 °C": {"prefactor_THz": 0.43, "log10_of_the_rate_per_second": {"r²SCAN": -11.6, "HSE06": -12.7, "DD-PBE0": -12.9, "HISS": -13.7, "HSE06, relaxed": -12.6}, "range_in_decades": 2.1}, "400 °C": {"prefactor_THz": 0.45, "log10_of_the_rate_per_second": {"r²SCAN": -6.4, "HSE06": -7.2, "DD-PBE0": -7.4, "HISS": -8.0, "HSE06, relaxed": -7.2}, "range_in_decades": 1.6}}, "notes": ["In DD-PBE0 and HISS there is little or no barrier back, so the end wouldn't last."]}], "notes": ["In r²SCAN, HSE06, DD-PBE0, HISS and relaxed HSE06, another charge's lowest form lies under the top of every hop that was found, so it may sooner change its charge in a film that has free electrons. Doing so in place may take more."]}], "note_on_the_runs": "A run of rough relaxations has up to four, with the time of all and the steps of the longest.", "run_times": ["rough r²SCAN relaxations of a search, in our DFT code, 3 runs (176 atoms): 881 to 1,157 s each on 8 vCPUs (AMD EPYC, Intel Xeon).", "rough r²SCAN bands, with their saddles and descents, in our DFT code, 7 runs (176 atoms): 260 to 6,714 s each on 8 vCPUs (AMD EPYC, AMD EPYC 9755, Intel Xeon).", "r²SCAN saddle search and single point, in our DFT code (176 atoms): 1,011 s on 16 vCPUs (Intel Xeon).", "single points in HSE06, DD-PBE0, HISS, with the search for lower states, in our DFT code, 2 runs (176 atoms): 268 to 313 s each on one H100.", "HSE06 saddle search and single point, in our DFT code (176 atoms): 107 s on one H100.", "r²SCAN relaxation and single point, in our DFT code (176 atoms): 949 s on 16 vCPUs (Intel Xeon).", "HSE06 relaxation and single point, in our DFT code (176 atoms): 114 s on one H100.", "the whole cell's rough r²SCAN force constants, by finite differences, in our DFT code, 2 runs (176 atoms): 322 to 379 s each on one H100."]}